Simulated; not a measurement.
{"formula": "CuAuSe4", "space_group": "P2_1/m", "property": "electric field gradients and quadrupole couplings", "method": {"name": "r²SCAN", "program": "dft", "known_error": "These runs use's own PAW data, which differ from the ground state's."}, "notes": ["The gradients are for atoms at rest. Vzz is the tensor's principal value of largest size. A coupling is the size of eQVzz/h, for the isotope's tabulated quadrupole moment Q (Stone, IAEA, INDC(NDS)-0833, 2021). A site's number counts its element's sites in the structure's order.", "Spin–orbit coupling is left out, which can move the gradients at and beside Au. In our tests it moved some heavy elements' by next to nothing, and Bi's in Bi₂Se₃ by over half.", "The remaining notes are on the crystal's structure and ground state.", "r²SCAN puts Cu's and Ag's filled d levels too high, so such a compound's gap is typically 0.6 to 1.1 eV too narrow, and can close."], "caution": "Some of these results are doubtful; see the notes after them.", "structure": {"cell": {"a": 4.488, "b": 7.453, "c": 8.124, "beta": 93.62}, "sites": [["Cu", "2e", 0.4605, 0.25, 0.3385], ["Au", "2a", 0, 0, 0], ["Se", "2e", 0.5676, 0.25, 0.632], ["Se", "2e", 0.6541, 0.25, 0.0675], ["Se", "4f", 0.1038, 0.4995, 0.3054]], "relaxed_in": "r²SCAN", "starting_structure": "a measured one from the Crystallography Open Database"}, "values": {"sites": {"Cu": {"Vzz_1e21_V_per_m2": -1.65, "asymmetry": 0.24, "isotope": "63Cu", "quadrupole_coupling_size_MHz": 8.78, "highest_NQR_line_MHz": 4.43}, "Au": {"Vzz_1e21_V_per_m2": 23.1, "asymmetry": 0.12, "Vzz_axis": "at 89° to its shortest bond (to Se)", "isotope": "197Au", "quadrupole_coupling_size_MHz": 306, "highest_NQR_line_MHz": 153}, "Se1": {"Vzz_1e21_V_per_m2": -49.8, "asymmetry": 0.36}, "Se2": {"Vzz_1e21_V_per_m2": -30.3, "asymmetry": 0.25}, "Se3": {"Vzz_1e21_V_per_m2": 40.6, "asymmetry": 0.85}}}, "ground_state": {"method": "r²SCAN", "program": "dft", "energy_above_hull_meV_per_atom": 0, "magnetic_order": "none"}, "notes_on_the_results": {"notes": ["Among the atoms of Au, Vzz lies along 2 different directions.", "By Löwdin's projections in the DFT code, Au's d orbitals hold 9.48 electrons, and dxy + dx²−y² − (dxz + dyz)/2 − dz² is −0.35, with z along the axis of Vzz. These counts move charge from anions to cations, so they compare only between sites with like neighbours, and to about 0.03 electron. A positive imbalance makes Vzz more positive, but uneven p orbitals, which aren't counted, often outweigh it.", "The gradient at Au is less sure than the known error says. Those of linear gold(I) were 11 to 38% too small, and those of square-planar gold(III) up to 1.9 mm/s off, most of all where the measured one is near zero.", "Where the asymmetry is near 1, Vzz's sign and axis say little."]}, "run_times": {"this_property": ["r²SCAN single point with electric field gradients (12 atoms, 160 k-points): 68 s on 4 vCPUs (Intel Xeon).", "r²SCAN single point (12 atoms, 160 k-points): 36 s on 4 vCPUs (AMD EPYC).", "Together these used 6.9 vCPU-minutes."]}}